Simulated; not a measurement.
{"title": "The residual resistivity of TiSi2 (C54) with B on sites of Si, 11.9 for each 100 of all its sites, which is 18% of its Si sites", "composition, at.%": {"Ti": 33.3, "Si": 54.8, "B": 11.9}, "the perfect crystal": "TiSi2 (C54), Fddd (70)", "series": ["The residual resistivity of TiSi2 (C54) with B on sites of Si", "The residual resistivity of TiSi2 (C54) with defects, about 12 for each 100 of all the crystal's sites", "The residual resistivity of silicides with B on sites of Si, about 12 for each 100 of all the crystal's sites"], "method": "The Kubo–Greenwood formula, summed by our own script on the levels and velocities of plane-wave PAW DFT in VASP 6.6.1, in r²SCAN, PBEsol and LDA, all on structures that PBEsol relaxed at 520 eV on 2×2×2 k-points. Each method has one self-consistent run on each cell, on 8 other inequivalent k-points, at 400 eV, with a Gaussian smearing of 0.1 eV and the PBE PAW datasets B, Si and Ti_pv. The runs have no spin, and no moments were tried. A periodic cell conducts perfectly by itself, so each one's conductivity, as a mean over directions, was summed with an added scattering rate η of 0.1 to 0.5 eV (a Lorentzian's half width), and fitted to 1/(ρ + aη) + cη. The result is the cells' mean ρ, and the extrapolation is our own. The atoms are at rest, so it leaves out phonons, as well as grain boundaries, surfaces, spin–orbit coupling and localisation beyond the cell.", "structures found by": "Three supercells of different shapes each had 70 Ti and 140 Si sites. In each, 25 random Si atoms were replaced by B. Each cell was shaken and relaxed on the learned potential PET-MAD, and PBEsol then relaxed its atoms and its cell. The disorder is frozen in, and wasn't annealed. We didn't calculate whether the crystal would hold so much, or would hold it in this form, so a real film may instead have other defects, clusters or a second phase.", "our tests": "We compared about 680 of our results with about 3 defects for each 100 sites, in PBEsol, with the dilute limit by another method and program, which they needn't match exactly. In hosts with ample carriers, about 530 defects with no spin gave a median of 0.99 times that limit, with four fifths between 0.78 and 1.22 times, and all between 0.3 and 2.5. Another 70 weak scatterers, whose limit is under 5 µΩ·cm, gave 0.8 to 2.3 times, and 34 that were run with spin 0.2 to 1.9. In semimetals and other hosts with few carriers, 46 gave 0.1 to 3.3 times. That leaves out the cases that we call unresolved and ten whose guests lay in another place, and no larger amount was compared. The functionals share these errors, so their spread is no bound on them.", "lab check": "This method narrowly passed its lab check on crystals. r²SCAN (or PBEsol, for three with moments) was off by a factor of 1.32 on average, where our limit for passing is 1.35, against the measured residual resistivities of 21 crystals with 2 to 26% of vacancies or solutes. It gave 0.6 to 1.3 times the measured value, but 3.5 times for one nitride whose perfect crystal is unstable. It put in the right order all ten pairs that differ only in amount, and whose measured values differ by over 20%. None had interstitials or exchanged atoms, and none was of NiAl, TiN, Ru, Mo, Rh or Ir.", "results": {"r²SCAN": {"the residual resistivity, in µΩ·cm": 80.7, "the same from each cell alone, µΩ·cm": [59.0, 99.5, 83.5], "the same from η of 0.2 to 0.6 eV, µΩ·cm": 82.0, "the same for the perfect crystal, which should give zero, µΩ·cm": 1.1, "states at the Fermi level, per eV and atom": 0.4, "the perfect crystal's states there": 0.36}, "PBEsol": {"the residual resistivity, in µΩ·cm": 78.8, "the same from each cell alone, µΩ·cm": [58.0, 97.5, 80.9], "the same from η of 0.2 to 0.6 eV, µΩ·cm": 80.4, "the same for the perfect crystal, which should give zero, µΩ·cm": 1.4, "states at the Fermi level, per eV and atom": 0.44, "the perfect crystal's states there": 0.39}, "LDA": {"the residual resistivity, in µΩ·cm": 79.3, "the same from each cell alone, µΩ·cm": [58.5, 98.1, 81.3], "the same from η of 0.2 to 0.6 eV, µΩ·cm": 81.1, "the same for the perfect crystal, which should give zero, µΩ·cm": 1.4, "states at the Fermi level, per eV and atom": 0.44, "the perfect crystal's states there": 0.4}}, "the methods' range, as % of their mean": 2, "the resistivity over the number of defects for each 100 of all the sites, µΩ·cm": {"r²SCAN": 6.8, "PBEsol": 6.6, "LDA": 6.7}, "each element's rough share of the states at the Fermi level within the atoms' spheres, in r²SCAN, %": {"Ti": 82, "Si": 14, "B": 4}, "the relaxed cells, in PBEsol": {"density, g/cm³": 4.11, "the perfect crystal's density, g/cm³": 4.18, "swelling over the perfect crystal with as many sites, % by volume (unsure by 0.5 points or more)": -4.3, "the largest principal strain of any cell against the perfect crystal, at equal volumes, % (unsure by up to 2 points)": 0.8, "rms move of the atoms from their sites, Å": 0.3, "shortest and typical distance from an atom of the first element to the nearest of the second, Å": {"B–B": [1.68, 2.71], "B–Ti": [2.27, 2.4], "B–Si": [1.99, 2.17], "Ti–Ti": [2.84, 3.03], "Ti–Si": [2.41, 2.48], "Si–Si": [2.38, 2.49]}}, "the first cell": {"vectors, Å": [[-4.696, -12.029, 4.153], [4.689, 4.04, 12.537], [-11.81, 8.068, 4.216]], "atoms, Å": [["B", -1.49, 0.58, 6.13], ["B", -3.48, -7.27, 10.37], ["B", -1.45, -3.44, 10.33], ["B", 1.14, -0.65, 14.65], ["B", -6.91, 3.86, 7.15], ["B", -4.74, 6.67, 8.45], ["B", -9.32, -4.15, 11.35], ["B", -4.61, -2.54, 12.54], ["B", -3.51, 0.72, 10.47], ["B", -7.04, -1.26, 4.2], ["B", -8.11, -8.67, 6.2], ["B", -8.26, 0.7, 10.48], ["B", -5.94, 0.69, 14.61], ["B", -3.5, 4.74, 14.65], ["B", -7.11, 2.68, 8.42], ["B", -13.01, 0.71, 10.37], ["B", -10.63, 4.69, 10.47], ["B", -0.06, 0.05, 6.91], ["B", -7.33, 9.59, 12.4], ["B", -10.63, 0.75, 14.6], ["B", 1.23, -1.88, 13.41], ["B", -8.06, 7.29, 14.38], ["B", -7.28, 10.92, 16.74], ["B", -9.11, 5.26, 4.35], ["B", -13.01, -0.62, 6.26], ["Si", -15.31, -3.26, 10.47], ["Si", -3.44, -8.69, 6.17], ["Si", -14.1, -2.64, 12.58], ["Si", -2.31, -5.28, 8.27], ["Si", -3.49, -3.3, 6.25], ["Si", -3.49, -0.66, 6.26], ["Si", -2.28, -2.65, 8.47], ["Si", -2.34, 2.77, 8.32], ["Si", -1.12, 3.33, 6.2], ["Si", 0.04, 1.46, 8.4], ["Si", -4.72, -5.17, 12.49], ["Si", -3.48, -4.77, 10.37], ["Si", -2.44, -6.7, 12.33], ["Si", -2.47, -1.31, 12.61], ["Si", -1.23, -0.7, 10.51], ["Si", -0.2, -2.74, 12.15], ["Si", -0.03, 2.71, 12.57], ["Si", 1.17, 0.76, 10.48], ["Si", 1.17, 3.34, 10.42], ["Si", 2.48, 1.34, 12.55], ["Si", -2.45, -5.26, 16.79], ["Si", -1.21, -7.29, 14.51], ["Si", -1.21, -4.69, 14.58], ["Si", -4.69, -10.9, 4.11], ["Si", -4.6, -5.3, 4.03], ["Si", 1.3, -3.45, 14.73], ["Si", -2.23, -6.74, 4.28], ["Si", -2.31, -1.33, 4.15], ["Si", -12.88, 4.73, 6.25], ["Si", -1.06, -0.74, 2.03], ["Si", -11.61, 5.38, 8.58], ["Si", -4.63, -9.31, 8.28], ["Si", -5.86, 0.8, 6.31], ["Si", -4.62, 1.32, 8.44], ["Si", -3.53, 4.71, 6.26], ["Si", -2.43, 5.37, 8.33], ["Si", -7.01, -1.35, 12.5], ["Si", -5.78, -3.26, 10.59], ["Si", -5.9, -0.6, 10.42], ["Si", -4.77, 2.71, 12.54], ["Si", -3.56, 3.21, 10.43], ["Si", -2.47, 1.3, 12.44], ["Si", -2.31, 6.72, 12.51], ["Si", -1.21, 4.72, 10.42], ["Si", -5.9, -4.64, 14.57], ["Si", 0.01, 5.32, 12.52], ["Si", -4.73, -1.26, 16.74], ["Si", -3.63, -3.24, 14.47], ["Si", -3.61, -0.54, 14.68], ["Si", -2.35, -2.61, 16.62], ["Si", -1.17, 0.69, 14.6], ["Si", -1.32, 3.36, 14.8], ["Si", -4.74, -2.61, 4.16], ["Si", -4.41, 2.71, 3.87], ["Si", -3.49, 0.74, 2.09], ["Si", -2.19, 1.3, 4.25], ["Si", -7.02, -5.29, 8.31], ["Si", -5.89, -7.33, 6.19], ["Si", -5.86, -4.69, 6.22], ["Si", -4.59, -6.72, 8.44], ["Si", -4.69, -1.26, 8.35], ["Si", -8.4, 4.82, 6.21], ["Si", -12.95, -4.63, 10.48], ["Si", -6.98, 5.45, 8.52], ["Si", -11.78, -1.22, 12.53], ["Si", -10.73, -3.11, 10.37], ["Si", -10.59, -0.54, 10.43], ["Si", -9.41, -2.53, 12.65], ["Si", -9.43, 2.8, 12.54], ["Si", -8.19, 3.21, 10.4], ["Si", -7.08, 1.29, 12.54], ["Si", -7.1, 6.77, 12.53], ["Si", -5.87, 4.7, 10.52], ["Si", -5.79, 7.34, 10.38], ["Si", -4.61, 5.27, 12.69], ["Si", -9.44, -1.32, 16.78], ["Si", -8.21, -3.24, 14.64], ["Si", -8.22, -0.58, 14.61], ["Si", -7.05, -2.65, 16.76], ["Si", -7.23, 2.84, 16.84], ["Si", -5.91, 3.28, 14.64], ["Si", -4.83, 1.4, 16.61], ["Si", -9.38, 2.95, 4.18], ["Si", -3.46, 7.16, 14.64], ["Si", -7.16, 1.16, 4.08], ["Si", -11.82, -5.45, 8.43], ["Si", -10.55, -7.41, 6.33], ["Si", -10.63, -4.71, 6.33], ["Si", -9.38, -6.68, 8.42], ["Si", -9.41, -1.27, 8.32], ["Si", -8.28, -3.31, 6.3], ["Si", -8.15, -0.69, 6.13], ["Si", -7.04, -2.68, 8.4], ["Si", -1.11, -4.72, 6.19], ["Si", -11.73, 1.35, 12.59], ["Si", 0.02, -1.34, 8.45], ["Si", -9.58, 5.33, 12.42], ["Si", 2.42, 2.69, 8.3], ["Si", -8.19, 8.75, 10.57], ["Si", -13.0, -0.51, 14.57], ["Si", -0.01, -5.29, 12.5], ["Si", -10.62, 3.38, 14.64], ["Si", -9.55, 1.33, 16.55], ["Si", -8.23, 5.05, 14.64], ["Si", -7.07, 5.48, 16.74], ["Si", -6.37, 8.65, 14.06], ["Si", -10.76, -0.77, 18.88], ["Si", -14.08, -1.31, 8.21], ["Si", -8.35, 0.73, 18.77], ["Si", -11.84, -2.73, 8.3], ["Si", -11.77, 2.7, 8.32], ["Si", -10.6, 0.71, 6.28], ["Si", -10.62, 3.37, 6.25], ["Si", -9.28, 1.39, 8.54], ["Si", -9.44, 6.79, 8.36], ["Ti", -1.14, -5.94, 10.38], ["Ti", -2.31, -7.93, 8.26], ["Ti", -1.21, 2.0, 10.44], ["Ti", -2.3, 0.09, 8.35], ["Ti", -3.53, -5.97, 14.56], ["Ti", 0.02, 4.08, 8.26], ["Ti", -1.08, -2.01, 14.53], ["Ti", -2.36, -3.95, 12.43], ["Ti", -3.48, -2.1, 2.07], ["Ti", 0.06, -0.04, 12.6], ["Ti", -5.84, -10.01, 6.22], ["Ti", 2.37, 4.02, 12.53], ["Ti", -3.51, -6.02, 6.24], ["Ti", -4.71, -8.04, 4.14], ["Ti", -1.14, -1.95, 6.31], ["Ti", -2.35, -4.03, 4.09], ["Ti", 1.18, 2.03, 6.25], ["Ti", 0.05, -0.02, 4.37], ["Ti", -3.57, 6.05, 10.43], ["Ti", -4.82, 4.0, 8.32], ["Ti", -5.86, -1.92, 14.59], ["Ti", -7.24, -4.05, 12.47], ["Ti", -3.52, 2.12, 14.66], ["Ti", -4.74, 0.03, 12.54], ["Ti", -1.17, 6.0, 14.6], ["Ti", -2.37, 4.01, 12.6], ["Ti", -8.23, -6.08, 6.25], ["Ti", -4.68, -3.97, 16.72], ["Ti", -5.9, -1.96, 6.23], ["Ti", -7.06, -3.89, 4.18], ["Ti", -3.49, 2.01, 6.23], ["Ti", -4.71, 0.07, 4.21], ["Ti", -5.85, -6.01, 10.43], ["Ti", -7.01, -8.0, 8.27], ["Ti", -3.56, -1.97, 10.5], ["Ti", -4.7, -3.97, 8.35], ["Ti", -10.65, -1.9, 14.69], ["Ti", -11.71, -3.95, 12.53], ["Ti", -8.25, 2.06, 14.61], ["Ti", -9.43, 0.1, 12.53], ["Ti", -5.87, 6.13, 14.64], ["Ti", -7.1, 4.06, 12.57], ["Ti", -8.37, -2.13, 18.92], ["Ti", -4.65, 7.99, 12.52], ["Ti", -10.63, -1.99, 6.26], ["Ti", -7.06, 0.09, 16.69], ["Ti", -8.21, 2.08, 6.34], ["Ti", -4.73, 4.09, 16.65], ["Ti", -5.85, 6.04, 6.39], ["Ti", -6.95, 3.9, 4.35], ["Ti", -8.27, -1.98, 10.46], ["Ti", -9.38, -4.02, 8.48], ["Ti", -5.94, 2.01, 10.41], ["Ti", -7.09, 0.12, 8.38], ["Ti", 1.38, -1.8, 10.5], ["Ti", 0.0, -3.97, 8.32], ["Ti", -8.31, 10.05, 14.62], ["Ti", -9.42, 8.06, 12.59], ["Ti", -10.63, 2.04, 18.74], ["Ti", -11.77, 0.03, 16.65], ["Ti", -13.08, 2.08, 6.24], ["Ti", -9.45, 4.14, 16.77], ["Ti", -10.59, 6.07, 6.22], ["Ti", -6.79, 8.51, 16.56], ["Ti", -12.97, -1.9, 10.43], ["Ti", -14.2, -4.19, 8.36], ["Ti", -10.62, 2.09, 10.47], ["Ti", -11.83, 0.0, 8.34], ["Ti", -8.3, 6.05, 10.46], ["Ti", -9.4, 4.06, 8.43]]}, "run_times": ["relaxations with the learned potential PET-MAD, and not DFT, 4 runs (210 atoms): 32 to 619 s each on 4 vCPUs (Intel Xeon).", "PBEsol relaxation, in VASP, 7 runs (210 atoms): 850 to 7,054 s each on 32 vCPUs (AMD EPYC, Intel Xeon).", "r²SCAN single point with optical matrix elements, in VASP, 6 runs (210 atoms): 1,376 to 3,306 s each on 32 vCPUs (AMD EPYC, Intel Xeon).", "PBEsol single point with optical matrix elements, in VASP, 6 runs (210 atoms): 994 to 2,449 s each on 32 vCPUs (AMD EPYC, Intel Xeon).", "LDA single point with optical matrix elements, in VASP, 6 runs (210 atoms): 929 to 4,296 s each on 32 vCPUs (AMD EPYC, Intel Xeon)."]}